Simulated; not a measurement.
{"formula": "SrCoNbO5", "space_group": "C2/c", "property": "electric field gradients and quadrupole couplings", "method": {"name": "r²SCAN+U (U = 2.3 eV on Co)", "program": "dft", "known_error": "In our tests on 74 crystals, none a known magnet or with a U, 83 quadrupole couplings lay typically 10% from the measured ones, but small ones can be far off, and in four salts with nearly degenerate d orbitals Fe's Mössbauer splittings were mostly 1.6 to 3 times too large."}, "notes": ["The gradients are for atoms at rest. Vzz is the tensor's principal value of largest size. A coupling is the size of eQVzz/h, for the isotope's tabulated quadrupole moment Q (Stone, IAEA, INDC(NDS)-0833, 2021). A site's number counts its element's sites in the structure's order.", "The gradients are those of the magnetic state, whose order, uneven filling of the orbitals or slight distortion can give a site a gradient or an asymmetry that the structure's symmetry forbids. Where it makes a site's atoms differ, the largest is given. An NQR line leaves out the hyperfine field of that order, which would split it.", "The remaining notes are on the crystal's structure and ground state.", "In our tests on oxides, the gap in r²SCAN with a U missed measured ones by 0.5 eV on average, and was about as often too wide as too narrow.", "r²SCAN+U can choose the wrong magnetic order, or give one to a crystal that really has none."], "caution": "The crystal's structure or ground state is in some doubt; see the notes after the results.", "structure": {"cell": {"a": 6.716, "b": 9.373, "c": 7.457, "beta": 112.06}, "sites": [["Sr", "4e", 0, 0.3293, 0.25], ["Co", "4e", 0, 0.6809, 0.25], ["Nb", "4a", 0, 0, 0], ["O", "4e", 0, 0.0634, 0.25], ["O", "8f", 0.0901, 0.1979, 0.5976], ["O", "8f", 0.1915, 0.4457, 0.9189]], "relaxed_in": "r²SCAN+U (U = 2.3 eV on Co)", "starting_structure": "a calculated one from the Alexandria database"}, "values": {"sites": {"Sr": {"Vzz_1e21_V_per_m2": 10.9, "asymmetry": 0.08, "isotope": "87Sr", "quadrupole_coupling_size_MHz": 80.3, "highest_NQR_line_MHz": 13.4}, "Co": {"Vzz_1e21_V_per_m2": -14.6, "asymmetry": 0.38, "isotope": "59Co", "quadrupole_coupling_size_MHz": 149, "highest_NQR_line_MHz": 31.4}, "Nb": {"Vzz_1e21_V_per_m2": -4.13, "asymmetry": 0.47, "Vzz_axis": "at 12° to its shortest bond (to O)", "isotope": "93Nb", "quadrupole_coupling_size_MHz": 31.9, "highest_NQR_line_MHz": 5.23}, "O1": {"Vzz_1e21_V_per_m2": -0.89, "asymmetry": 0.45, "isotope": "17O", "quadrupole_coupling_size_MHz": 0.554, "highest_NQR_line_MHz": 0.16}, "O2": {"Vzz_1e21_V_per_m2": 3.83, "asymmetry": 0.46, "isotope": "17O", "quadrupole_coupling_size_MHz": 2.37, "highest_NQR_line_MHz": 0.684}, "O3": {"Vzz_1e21_V_per_m2": 3.75, "asymmetry": 0.62, "isotope": "17O", "quadrupole_coupling_size_MHz": 2.32, "highest_NQR_line_MHz": 0.654}}}, "ground_state": {"method": "r²SCAN+U", "program": "dft", "energy_above_hull_meV_per_atom": 82, "magnetic_order": "antiferromagnetic"}, "notes_on_the_results": {"notes": ["By Löwdin's projections, Nb's d orbitals hold 3.01 electrons, and dxy + dx²−y² − (dxz + dyz)/2 − dz² is −0.01, with z along the axis of Vzz. These counts move charge from anions to cations, so they compare only between sites with like neighbours, and to about 0.03 electron. A positive imbalance makes Vzz more positive, but uneven p orbitals, which aren't counted, often outweigh it.", "The remaining notes are on the crystal's structure and ground state.", "The electrons with a U may settle in several states, and this is the lowest that a search found in this cell."]}, "run_times": {"this_property": ["r²SCAN+U single point with electric field gradients (32 atoms, 96 k-points, spin-polarised): 48 s on 16 vCPUs (AMD EPYC).", "r²SCAN+U single point (32 atoms, 96 k-points, spin-polarised): 65 s on 16 vCPUs (AMD EPYC).", "Together these used 30 vCPU-minutes."]}}